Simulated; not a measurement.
{"formula": "Hf2Ni3Zn2", "space_group": "R-3m", "property": "optical response and colour of a metal", "method": {"name": "r²SCAN", "program": "dft", "known_error": "In our tests on 21 metals, its reflectance near 633 nm missed the measured one by 4 percentage points in the median, but by 19 to 28 in copper, TiN and AuAl₂, and in an earlier test by 38 in VN."}, "notes": ["The spectrum is that of independent particles, without local fields or spin–orbit coupling. The free electrons' damping isn't calculated, but taken as 0.1 eV. The transitions between bands are smeared by 0.1 eV, and their lifetimes, which would smooth peaks and dips, are left out.", "A reflectance is a flat surface's at normal incidence, and the colour is that of its mirror reflection in daylight. They and ε are means over polarisations. The film is free-standing and has that mean ε, and the sunlight is AM1.5G. The sphere is far smaller than the wavelength, and a value for a range is a mean over photon energy. The dip is the lowest clear local minimum from 390 to 750 nm, and its place is only rough.", "These are the figures of the magnetic order that is given, and can change much with that order. The plasma energy and colour can be far off if the moments are false.", "The lowest plasmon is taken as the first energy at which ε₁ rises through zero with an ε₂ under 2, or under 5 if that zero is sharp. The strongest peak of energy loss can lie far higher. Over 8 eV ε₁ often grazes zero, so the plasmon can be many eV wide, and another zero could have counted. Its energy hasn't been tested against measurement."], "caution": "The crystal's structure or ground state is in some doubt; see the notes after the results.", "structure": {"cell": {"a": 4.355, "c": 18.997}, "sites": [["Hf", "6c", 0, 0, 0.3911], ["Ni", "3a", 0, 0, 0], ["Ni", "6c", 0, 0, 0.2572], ["Zn", "6c", 0, 0, 0.1323]], "relaxed_in": "r²SCAN", "starting_structure": "a calculated one from the Alexandria database"}, "values": {"unscreened_plasma_energy_of_free_electrons_eV": 3.21, "least_unscreened_plasma_energy_over_polarisations_eV": 2.91, "polarisation_of_plasmon_and_onset": "along c", "lowest_plasmon_eV": 12.77, "interband_onset_eV": null, "reflectance_percent": {"450 nm": 45, "550 nm": 47, "633 nm": 54, "650 nm": 53}, "permittivity_at_633_nm": {"ε1": 0.59, "ε2": 21}, "dip_in_reflectance": {"wavelength_nm": 390, "reflectance_percent": 41}, "interband_ε2": {"0.5 eV": 47, "0.75 eV": 43, "1 eV": 37, "1.25 eV": 29, "1.5 eV": 29, "2 eV": 21, "3 eV": 11, "5 eV": 12}, "colour_CIELAB": {"L*": 76, "a*": 4, "b*": 5, "C*": 6}, "sunlight_absorbed_by_an_opaque_piece_percent": 46, "daylight_through_a_10_nm_film_percent": 28, "width_of_hyperbolic_range_eV": 0.0, "absorption_of_a_small_sphere_in_water_um2_per_um3": {"400 to 700 nm": 15, "700 to 1350 nm": 5.1}, "mean_interband_ε2_from_800_to_2500_nm": 36}, "ground_state": {"method": "r²SCAN", "program": "dft", "energy_above_hull_meV_per_atom": 70, "magnetic_order": "ferromagnetic"}, "notes_on_the_results": {"notes": ["The free electrons' plasma energy is 3.21 eV (2.9 across c and 3.7 along c). The plasmon is given for light polarised along c, where the crystal conducts best. That polarisation's ε₁ first rises through zero at 1.24 eV, but with an ε₂ of 26 that is too damped to count as a plasmon. The lowest zero that is sharp, or has little loss, is the plasmon at 12.77 eV.", "Up to 8 eV, the mean ε₂ of the transitions between bands has a local peak of 15 at 4.2 eV. For light polarised along c, the ε₂ of the transitions between bands is already over 1 at 0.3 eV, the lowest energy that is looked at, so no onset is given. A clear window, in which it stays under 1 just above the plasmon, is looked for only where the plasmon lies under 5 eV.", "At 633 nm, depending on the polarisation, it reflects 52% across c and 57% along c, a contrast of 5 points.", "The absorption of a small sphere of it in water has no strong, clear peak between 0.5 and 5 eV, but rises to 42 μm² per μm³ by 5 eV. The sphere's plasmon needs ε₁ near −3.5 and a small ε₂.", "From 2.15 eV to 3.14 eV, ε₁ is negative for one polarisation and positive for another, and that is the widest of several such stretches. But to count as hyperbolic it has to be larger in size than ε₂ in both, and no such range is 0.05 eV wide. Within that stretch it comes nearest at 2.92 eV, where ε is 4.9 + 12i across c and −3.6 + 12i along c.", "The remaining notes are on the crystal's structure and ground state.", "DFT often gives a metal weak moments that the real one lacks, so this one's may not be real."]}, "run_times": {"this_property": ["r²SCAN single point with independent-particle optics (7 atoms, 864 k-points, 124 bands, k·p interpolation between the k-points, spin-polarised): 2.3 min on 4 vCPUs (Intel Xeon)."]}}